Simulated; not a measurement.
{"material": "amorphous SiO₂/largely crystalline HfO₂ with an oxide layer of 75% Lu and 25% Ge", "family": "dipole layers between amorphous silica and largely crystalline hafnia", "design": {"dopant": "Ge", "codopant": "Lu", "share": 75}, "added_cations_1e14_per_cm2": {"Ge": 1.81, "Lu": 5.44}, "method": "Learned potentials made this structure. NEP89 quenched the two films, and PET-MAD relaxed them, and then, with every mass set to 25 u, melted the middle of the stack at 5000 K, held it at 3200 K for 4.5 ps, cooled it to 1400 K in 9 ps and then to 100 K, and relaxed it. r²SCAN at 500 eV (PAW, Γ point, dipole correction) then relaxed it for up to 12 steps, towards 0.12 eV/Å. Atoms tagged 0 stayed where the potentials put them, and those tagged 2 moved as one body. The undoped stacks' and crystalline oxides' values were calculated beforehand in the DFT code, with the same PAW files. A threshold shift is the vacuum step of a blank, which is the same stack with a layer of HfO₂, less this stack's.", "check_against_measurements": "This method missed its check: for six elements, differences between mean shifts were 0.32 V off, where 0.25 was allowed and predicting no change gives 0.44. That supports a large change's direction, and not its size. The other quantities are unchecked. No measured shift was compared for Ge. No measured shift was compared for Lu.", "limits": "There is no silicon channel, gate metal or fixed charge, and the layer was put at the interface by hand. The potentials have no explicit long-range electrostatics. PET-MAD's energies favour large dipoles more than r²SCAN's do, so it probably exaggerates differences between layers. The slab's free faces can set its gap. The melt's height is fixed by an assumed volume for each oxide, which the added thickness mostly repeats.", "note": "This is one small glass. Its step scatters from glass to glass by 0.6 to 1.2 V, depending on the layer, so only the mean of many is a prediction. A state's shares are as the DFT code divides it among the atoms, and another division would give other shares.", "zero_of_the_shifts": "The blank only adds HfO₂ to HfO₂, which should shift nothing, yet its vacuum step lies 0.26 ± 0.05 V from that of the stack with no layer, for an unknown cause. So the zero of these shifts is unsure by about that much, and those from the blank were mostly more negative than the measured ones. This layer's mean shift is negative from the blank and positive from the stack with no layer, so the calculation doesn't show which way it moves a threshold.", "threshold_shift_of_all_cells_V": {"mean": -0.256, "standard_error": 0.082, "cells": 127, "mean_from_the_stack_with_no_layer": 0.015}, "r2SCAN": {"vacuum_step_hafnia_less_silica_eV": -1.476, "slab_gap_eV": 4.167, "highest_filled_state_shares": {"O": 0.91, "Si": 0.01, "Hf": 0.02, "Lu": 0.05, "Ge": 0.0}, "lowest_empty_state_shares": {"O": 0.39, "Si": 0.0, "Hf": 0.6, "Lu": 0.0, "Ge": 0.0}, "threshold_shift_V": -0.141, "largest_force_left_eV_per_angstrom": 0.085, "dopants": {"Ge": {"effective_coordination_number": 4.82, "oxygen_bond_angstrom": 1.82, "share_of_its_oxygens_on_Si": 0.3, "share_of_its_oxygens_on_Hf": 0.7}, "Lu": {"effective_coordination_number": 5.15, "oxygen_bond_angstrom": 2.189, "share_of_its_oxygens_on_Si": 0.52, "share_of_its_oxygens_on_Hf": 0.43}}, "Si_O_Si_bridges": 40, "oxygens_on_one_Si": 16, "O_O_bonds": 0}, "structure_from_the_learned_potentials": {"cell_angstrom": [10.5, 10.5, 29.0], "elements": "O O O O Si O Si O O O O O Si O O Si Si Si O Si Si O O O Si O Si O O Si O O O Si O O O O O Si Si O O Si O O O O O Si Si O O O O O O Si Si O Si O O O Si Si O O Si O O Si O O Hf Hf O O O O O O O O O Hf Hf O Hf O Hf Hf Hf Hf O O Hf O Hf O O O O O O O O Hf Hf O Hf Hf Hf O O O Hf O O O O O O Hf O Hf O O O O O O Hf Hf O O O Hf O O O O Hf Hf O Lu Lu Lu Ge Lu Lu O O O O O O O O O O Lu Ge O O", "tags": "101100001101111010111001000011101101111100010001011101000000111001010010112112121122211212111222212212111212222211222221211211111212212111122212111111111111111111111", "positions_angstrom": [[3.626, 8.562, 9.992], [8.443, 6.073, 7.783], [5.269, 7.201, 12.967], [1.534, 0.832, 12.77], [9.724, 2.888, 8.265], [2.887, 0.908, 7.969], [4.263, 3.494, 6.937], [10.034, 6.24, 5.774], [0.72, 9.327, 10.053], [2.731, 1.698, 10.674], [4.219, 4.968, 6.27], [8.923, 6.208, 10.414], [3.595, 1.785, 9.207], [4.434, 6.097, 10.668], [0.196, 5.938, 12.285], [7.697, 0.242, 5.794], [4.156, 3.707, 14.136], [8.454, 5.959, 6.15], [8.978, 3.804, 11.644], [1.562, 6.754, 11.824], [4.417, 6.043, 12.295], [3.634, 6.554, 8.132], [2.22, 6.694, 5.968], [3.654, 2.384, 13.262], [1.938, 1.7, 6.883], [7.77, 4.581, 5.56], [6.352, 8.117, 6.054], [4.83, 7.526, 5.91], [7.539, 4.144, 9.534], [6.141, 0.622, 10.655], [7.612, 2.703, 15.927], [3.028, 2.708, 6.181], [8.903, 8.75, 8.868], [8.688, 5.27, 9.13], [8.655, 2.882, 7.077], [9.163, 2.052, 9.551], [4.243, 9.557, 14.134], [2.782, 6.094, 12.727], [4.87, 4.624, 12.955], [8.171, 2.951, 10.499], [7.491, 9.409, 8.438], [9.236, 10.458, 5.351], [0.541, 7.594, 7.868], [2.345, 2.232, 12.275], [6.641, 9.567, 5.322], [3.904, 3.24, 8.529], [10.012, 4.357, 8.899], [6.876, 9.952, 9.839], [6.643, 8.289, 7.637], [3.45, 7.0, 9.69], [9.13, 5.468, 11.85], [5.835, 8.749, 16.886], [7.672, 0.173, 7.429], [1.653, 8.269, 12.423], [0.144, 10.117, 7.636], [0.609, 8.67, 5.467], [5.844, 3.1, 6.766], [0.024, 8.908, 8.716], [0.727, 7.261, 6.268], [7.322, 1.73, 5.242], [7.325, 8.66, 17.497], [1.436, 3.494, 12.386], [1.926, 6.591, 10.265], [1.306, 0.767, 5.711], [0.179, 10.134, 6.005], [5.565, 10.354, 13.66], [0.671, 2.4, 7.684], [6.848, 9.414, 14.203], [3.73, 6.478, 6.534], [7.495, 7.1, 5.508], [4.968, 1.103, 9.648], [7.357, 3.101, 6.149], [7.545, 7.294, 18.352], [6.225, 1.005, 17.253], [7.497, 7.075, 23.33], [0.831, 3.652, 19.514], [10.315, 5.28, 20.166], [8.645, 1.825, 23.757], [0.676, 10.384, 18.37], [8.971, 3.576, 21.944], [5.177, 2.136, 20.077], [5.321, 8.736, 19.921], [3.395, 5.321, 23.755], [0.997, 3.572, 21.752], [0.958, 8.824, 23.71], [5.876, 0.386, 19.268], [9.686, 2.708, 16.259], [8.646, 8.823, 23.758], [7.011, 3.581, 19.857], [6.246, 3.577, 21.745], [7.658, 0.435, 15.559], [3.946, 3.487, 18.943], [1.979, 0.261, 19.8], [7.497, 3.575, 23.331], [3.401, 8.828, 23.754], [6.205, 8.826, 23.699], [4.837, 8.827, 22.224], [2.341, 4.657, 18.547], [10.089, 8.826, 22.235], [3.4, 1.826, 23.754], [7.504, 9.765, 18.72], [3.716, 3.575, 21.937], [9.651, 8.877, 20.065], [8.451, 9.043, 16.407], [0.923, 2.208, 15.257], [3.721, 7.076, 21.944], [5.051, 4.988, 20.123], [4.836, 1.827, 22.224], [7.5, 0.074, 23.331], [0.956, 1.827, 23.712], [10.088, 1.826, 22.236], [2.25, 3.574, 23.334], [9.256, 0.366, 19.131], [4.413, 6.732, 18.29], [8.969, 7.078, 21.939], [6.2, 5.326, 23.702], [2.25, 7.075, 23.335], [6.247, 7.074, 21.743], [0.999, 7.078, 21.751], [2.457, 2.287, 19.65], [3.72, 0.078, 21.938], [7.684, 5.473, 19.915], [7.707, 1.692, 19.661], [2.255, 0.075, 23.336], [4.06, 6.962, 15.395], [5.958, 6.738, 19.574], [4.104, 2.728, 17.173], [2.412, 8.306, 16.908], [6.165, 3.785, 18.074], [0.952, 5.33, 23.703], [10.411, 1.748, 20.13], [8.643, 5.328, 23.754], [4.834, 5.325, 22.226], [3.731, 8.636, 18.357], [6.204, 1.828, 23.698], [2.446, 8.836, 19.798], [1.29, 6.552, 15.22], [5.805, 7.67, 14.879], [9.087, 0.926, 17.194], [8.973, 0.075, 21.945], [0.999, 0.074, 21.755], [6.248, 0.074, 21.745], [9.339, 6.926, 19.477], [10.084, 5.328, 22.23], [3.911, 0.163, 18.749], [0.31, 8.795, 16.885], [2.743, 5.952, 16.667], [2.36, 9.776, 11.079], [0.56, 0.769, 14.327], [2.536, 8.218, 14.511], [0.983, 4.689, 14.125], [9.279, 0.948, 14.453], [2.947, 4.346, 14.998], [9.571, 4.257, 14.989], [7.063, 1.917, 11.056], [10.189, 3.518, 17.935], [6.051, 1.157, 14.485], [5.482, 0.079, 12.034], [0.954, 9.721, 14.99], [5.464, 3.611, 15.122], [10.354, 7.054, 17.898], [7.484, 4.635, 14.552], [5.834, 2.671, 16.654], [8.11, 5.845, 12.97], [6.931, 6.293, 15.554]]}, "structure_after_r2SCAN": {"cell_angstrom": [10.5, 10.5, 29.0], "elements": "O O O O Si O Si O O O O O Si O O Si Si Si O Si Si O O O Si O Si O O Si O O O Si O O O O O Si Si O O Si O O O O O Si Si O O O O O O Si Si O Si O O O Si Si O O Si O O Si O O Hf Hf O O O O O O O O O Hf Hf O Hf O Hf Hf Hf Hf O O Hf O Hf O O O O O O O O Hf Hf O Hf Hf Hf O O O Hf O O O O O O Hf O Hf O O O O O O Hf Hf O O O Hf O O O O Hf Hf O Lu Lu Lu Ge Lu Lu O O O O O O O O O O Lu Ge O O", "tags": "101100001101111010111001000011101101111100010001011101000000111001010010112112121122211212111222212212111212222211222221211211111212212111122212111111111111111111111", "positions_angstrom": [[3.738, 8.363, 10.105], [8.443, 6.073, 7.783], [5.386, 6.877, 12.759], [1.576, 0.608, 12.618], [9.724, 2.888, 8.265], [2.887, 0.908, 7.969], [4.263, 3.494, 6.937], [10.034, 6.24, 5.774], [0.788, 9.282, 10.025], [2.761, 1.586, 10.603], [4.219, 4.968, 6.27], [8.887, 6.173, 10.438], [3.622, 1.762, 9.176], [4.424, 5.807, 10.53], [0.234, 5.748, 12.217], [7.697, 0.242, 5.794], [4.228, 3.405, 13.979], [8.454, 5.959, 6.15], [8.891, 3.76, 11.683], [1.572, 6.586, 11.734], [4.445, 5.762, 12.145], [3.634, 6.554, 8.132], [2.22, 6.694, 5.968], [3.686, 2.079, 13.16], [1.938, 1.7, 6.883], [7.77, 4.581, 5.56], [6.352, 8.117, 6.054], [4.83, 7.526, 5.91], [7.536, 4.124, 9.518], [6.143, 0.593, 10.632], [7.78, 2.16, 15.598], [3.028, 2.708, 6.181], [8.906, 8.754, 8.879], [8.679, 5.262, 9.125], [8.655, 2.882, 7.077], [9.164, 2.048, 9.549], [4.208, 9.293, 13.887], [2.826, 5.943, 12.628], [4.829, 4.313, 12.746], [8.144, 2.922, 10.478], [7.491, 9.409, 8.438], [9.236, 10.458, 5.351], [0.541, 7.594, 7.868], [2.368, 2.026, 12.187], [6.641, 9.567, 5.322], [3.904, 3.24, 8.529], [10.012, 4.357, 8.899], [6.884, 9.921, 9.841], [6.643, 8.289, 7.637], [3.475, 6.848, 9.688], [9.123, 5.42, 11.857], [6.038, 8.206, 16.68], [7.672, 0.173, 7.429], [1.633, 8.083, 12.328], [0.144, 10.117, 7.636], [0.609, 8.67, 5.467], [5.844, 3.1, 6.766], [0.024, 8.908, 8.716], [0.727, 7.261, 6.268], [7.322, 1.73, 5.242], [7.557, 8.056, 17.217], [1.489, 3.307, 12.286], [1.932, 6.434, 10.182], [1.306, 0.767, 5.711], [0.179, 10.134, 6.005], [5.562, 10.061, 13.571], [0.671, 2.4, 7.684], [6.843, 9.077, 13.997], [3.73, 6.478, 6.534], [7.495, 7.1, 5.508], [5.005, 1.084, 9.595], [7.357, 3.101, 6.149], [7.808, 6.692, 18.049], [6.517, 0.42, 17.032], [7.813, 6.419, 22.996], [1.108, 3.017, 19.216], [10.617, 4.651, 19.861], [8.961, 1.17, 23.424], [0.896, 9.705, 18.044], [9.287, 2.921, 21.611], [5.444, 1.518, 19.738], [5.619, 8.087, 19.618], [3.71, 4.666, 23.421], [1.313, 2.917, 21.418], [1.274, 8.169, 23.376], [6.168, -0.237, 18.976], [9.805, 2.246, 16.065], [8.962, 8.168, 23.424], [7.221, 2.925, 19.467], [6.561, 2.922, 21.411], [7.873, -0.086, 15.364], [4.202, 2.809, 18.523], [2.22, -0.366, 19.454], [7.813, 2.92, 22.997], [3.716, 8.173, 23.42], [6.52, 8.171, 23.365], [5.152, 8.172, 21.89], [2.592, 4.007, 18.193], [10.404, 8.17, 21.902], [3.715, 1.17, 23.42], [7.801, 9.145, 18.424], [4.032, 2.92, 21.603], [9.915, 8.213, 19.75], [8.628, 8.46, 16.075], [1.024, 1.785, 15.105], [4.037, 6.42, 21.611], [5.322, 4.319, 19.768], [5.152, 1.172, 21.89], [7.816, -0.582, 22.997], [1.271, 1.171, 23.378], [10.404, 1.171, 21.903], [2.566, 2.918, 23.001], [9.539, -0.275, 18.819], [4.624, 6.123, 17.988], [9.285, 6.423, 21.606], [6.516, 4.671, 23.368], [2.566, 6.42, 23.001], [6.563, 6.418, 21.409], [1.315, 6.423, 21.417], [2.727, 1.653, 19.302], [4.036, -0.578, 21.604], [7.934, 4.804, 19.536], [7.991, 1.066, 19.37], [2.57, -0.581, 23.002], [4.244, 6.532, 15.145], [6.209, 6.081, 19.236], [4.251, 1.996, 16.754], [2.649, 7.83, 16.681], [6.3, 3.092, 17.696], [1.268, 4.674, 23.369], [10.732, 1.082, 19.806], [8.958, 4.672, 23.42], [5.149, 4.669, 21.892], [4.022, 8.071, 18.086], [6.52, 1.173, 23.364], [2.74, 8.234, 19.527], [1.335, 6.301, 15.101], [6.004, 7.195, 14.671], [9.316, 0.371, 16.886], [9.288, -0.58, 21.611], [1.314, -0.581, 21.421], [6.563, -0.581, 21.411], [9.593, 6.261, 19.18], [10.4, 4.673, 21.896], [4.193, -0.434, 18.459], [0.499, 8.05, 16.497], [2.911, 5.542, 16.522], [2.441, 9.627, 11.077], [0.683, 0.347, 14.172], [2.727, 7.843, 14.301], [1.025, 4.463, 14.016], [9.411, 0.441, 14.156], [3.015, 4.038, 14.849], [9.696, 3.904, 14.912], [7.048, 1.89, 11.049], [10.272, 2.933, 17.786], [6.028, 0.758, 14.569], [5.515, 0.01, 11.999], [1.154, 9.327, 14.815], [5.59, 3.259, 14.866], [10.678, 6.35, 17.647], [7.642, 4.218, 14.4], [5.952, 1.979, 16.196], [8.196, 5.801, 13.059], [7.026, 5.811, 15.473]]}, "run_times": ["melt and quench of 2 cells with the learned potential PET-MAD, 64 runs (165 atoms): 2,014 to 6,081 s each on 4 vCPUs (AMD EPYC, Intel Xeon).", "r²SCAN relaxation, 128 runs (165 atoms): 111 to 1,196 s each on 16 vCPUs (AMD EPYC, Intel Xeon).", "HSE06 single point, 4 runs (165 atoms): 721 to 975 s each on 16 vCPUs (AMD EPYC, Intel Xeon)."]}